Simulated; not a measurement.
{"formula": "P2Se5", "space_group": "P2_1/c", "property": "relaxed structure and ground state", "method": {"name": "B3LYP", "program": "dft", "in_general": "The crystal is relaxed with density functional theory in a plane-wave PAW code, using B3LYP, a hybrid functional that was fitted to molecules, with a fifth of exact exchange, with spin. DFT starts from a learned potential's guess (PET-MAD or PET-OMat) where that lies near the starting structure, and from the starting structure too where the guess goes far. A few collinear magnetic orders are tried wherever a moment survives, and the relaxation keeps the starting symmetry unless such an order lowers it. All this is at 0 K, for perfectly ordered crystals, without zero-point energy, spin–orbit coupling, a Hubbard U or long-range dispersion forces. Here r²SCAN relaxes each crystal first and searches its magnetic orders. B3LYP then relaxes it again on a coarser k-mesh, and its energy is corrected to the usual mesh by the change that r²SCAN shows between the two. In HSE06, where we tested it, that leaves an error of about 2 meV per atom in an insulator, and up to 20 in a metal. Where both functionals give a crystal no moments and a gap of over 0.15 eV, and r²SCAN shows that the coarser mesh displaces its structure, that is corrected in the same way."}, "caution": "Some of these results are doubtful; see the notes after them.", "structure": {"cell": {"a": 9.764, "b": 37.449, "c": 8.264, "beta": 131.23}, "sites": [["P", "4e", 0.18, 0.0829, 0.3269], ["P", "4e", 0.2349, 0.1623, 0.5581], ["Se", "4e", 0.035, 0.6695, 0.2786], ["Se", "4e", 0.076, 0.6122, 0.4436], ["Se", "4e", 0.2307, 0.1034, 0.6215], ["Se", "4e", 0.5453, 0.6641, 0.9624], ["Se", "4e", 0.5853, 0.6071, 0.1292]], "relaxed_in": "B3LYP", "starting_structure": "a measured one from the Crystallography Open Database", "before_relaxation": {"space_group": "P2_1/c", "cell": {"a": 6.944, "b": 20.42, "c": 5.836, "beta": 114.15}, "sites": [["P", "4e", 0.2165, 0.0462, 0.2966], ["P", "4e", 0.2263, 0.1668, 0.6957], ["Se", "4e", 0.0584, 0.6918, 0.1571], ["Se", "4e", 0.0705, 0.6048, 0.4359], ["Se", "4e", 0.2267, 0.0569, 0.6822], ["Se", "4e", 0.495, 0.6908, 0.8925], ["Se", "4e", 0.4959, 0.6034, 0.1653]]}}, "values": {"volume_Å3_per_atom": 81.16, "density_g_per_cm3": 1.34, "formation_energy_eV_per_atom": -0.059, "band_gap_eV": 2.96, "least_direct_gap_eV": 2.99, "magnetic_order": "none"}, "measured": ["The calculation began from the structure of COD 2009739 (Blachnik et al., Acta Crystallographica C, 1994, doi:10.1107/S0108270193010534)."], "notes_on_the_results": {"notes": ["Relaxed P₂Se₅: space group P2_1/c, 28 atoms in the primitive cell, 81.16 Å³ per atom, 1.34 g/cm³", "Neighbours: P1 and P2 have 3 Se at 2.25 to 2.27 Å. Se1, Se2, Se4 and Se5 have 1 P at 2.25 to 2.26 Å and 1 Se at 2.43 Å (P–Se–Se 102°). Se3 has 2 P at 2.27 Å (96° apart).", "The strongest bonds, judged by their lengths, form separate P₂Se₅ groups, and the shortest contact between those is Se–Se at 4.15 Å.", "Formation energy: −0.059 eV per atom, from black P (space group Cmce; measured enthalpies usually start from red P or else from white P, which lies higher) and trigonal Se (space group P3_121).", "Magnetism: no moments.", "r²SCAN had relaxed the crystal to 29.14 Å³ per atom.", "Band gap (B3LYP): 2.96 eV, indirect, from the zone-boundary point k = (0.5, 0, −0.5) to the zone-boundary point k = (0.5, 0, 0). The least direct gap is 2.99 eV, at the zone-boundary point k = (0.5, 0, 0). On this structure r²SCAN's gap is 1.89 eV, and its least direct gap is 1.92 eV. Here k is in the reciprocal axes of the conventional cell."], "on_the_method": {"caveats": ["Its layers, chains or molecules are all but unbound in this functional, so its volume probably depends on where the relaxation stopped."]}}, "run_times": {"this_calculation": ["r²SCAN single point, 2 runs (28 atoms): 28 s (12 k-points, spin-polarised) and 38 s (21 k-points) on 16 vCPUs (Intel Xeon).", "r²SCAN single point (28 atoms, 6 k-points): 27 s on 4 vCPUs (AMD EPYC).", "r²SCAN relaxation, 2 runs (28 atoms): 33 s (12 k-points, 10 steps) and 67 s (54 k-points, 2 steps) on 16 vCPUs (AMD EPYC).", "B3LYP relaxation, 2 runs (28 atoms): 2.4 min (6 k-points, 2 steps) and 13 min (10 k-points, 22 steps) on 32 vCPUs (AMD EPYC).", "r²SCAN single point with band energies, 2 runs (28 atoms, 9 k-points): 68 s (bands at 42 k-points) and 91 s (bands at 40 k-points) on 16 vCPUs (Intel Xeon).", "B3LYP single point with band energies (28 atoms, 6 k-points, bands at 1 k-point): 66 s on 32 vCPUs (AMD EPYC).", "Together these used 10 vCPU-hours."]}}